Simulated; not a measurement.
{"formula": "CrRh6Ir2", "space_group": "C2/m", "property": "magnetic ground state among collinear orders", "method": {"name": "r²SCAN", "program": "dft", "known_error": "On metals of V to Ni other than oxides and halides in our tests, it told rightly whether a magnet has a net moment or is an antiferromagnet in 82 of 96, made strong magnets' net moments 14% too large on average, and gave moments to 13 of 22 that have no magnetic order. Its competing phases and elements may have used any of our builds. Put on one zero, their energies agreed within 0.13 meV per atom in nine of ten, but about one magnetic run in fifty ended in another state."}, "notes": ["The moments are spins alone, and a site's is that within a sphere whose radius is about 0.4 of its atom's shortest bond.", "A label such as Rh1 counts that element's sites, in the structure's order.", "The values with spin–orbit coupling rest on a further run, with no atom moved and the spins started along c. All the others leave it out.", "r²SCAN puts the magnetic metals Cr, Fe and Co too low in energy beside many of their compounds, so one that has been made can seem unstable, most of all where that element is among its competing phases.", "Plain r²SCAN's moments in the antiferromagnetic metals that we tested were about right where the measured ones are large, but 1 to 2 μB too high where those are about 2 μB or less. Plain r²SCAN also gives moments, small or large, to many metals that have no magnetic order."], "caution": "Some of these results are doubtful; see the notes after them.", "structure": {"cell": {"a": 13.993, "b": 2.697, "c": 6.73, "beta": 103.3}, "sites": [["Cr", "2a", 0, 0, 0], ["Rh", "4i", 0.0731, 0, 0.6684], ["Rh", "4i", 0.2565, 0, 0.3279], ["Rh", "4i", 0.338, 0, 0.0021], ["Ir", "4i", 0.4084, 0, 0.6735]], "relaxed_in": "r²SCAN", "starting_structure": "a calculated one from the Alexandria database"}, "values": {"magnetic_order": "antiferromagnetic", "kind_of_order_is_decided_in_this_method": true, "net_moment_μB_per_formula_unit": 0.0, "site_moments_μB": {"Cr": [2.31, -2.31], "Rh1": [0.1, -0.1], "Rh2": [0.05, -0.05]}, "with_spin_orbit": {"sizes_of_spin_moments_μB": {"Cr": 2.32}}, "without_it_on_the_same_k_points": {"sizes_of_spin_moments_μB": {"Cr": 2.31}}, "list_of_orders": [{"order": "the ground state's order (spins opposed in all of the Cr–Cr pairs at 2.71 Å and all at 6.73 Å)", "energy_meV_per_magnetic_atom": -117}, {"order": "spins opposed in all of the Cr–Cr pairs at 2.71 Å and half at 6.73 Å", "energy_meV_per_magnetic_atom": -102}, {"order": "spins opposed in all of the Cr–Cr pairs at 2.71 Å and none at 6.73 Å", "energy_meV_per_magnetic_atom": -81}, {"order": "spins opposed in half of the Cr–Cr pairs at 2.71 Å and none at 6.73 Å", "energy_meV_per_magnetic_atom": -21}, {"order": "parallel spins", "energy_meV_per_magnetic_atom": 0}]}, "ground_state": {"method": "r²SCAN", "program": "dft", "energy_above_hull_meV_per_atom": 30}, "notes_on_the_results": {"notes": ["By their coarse meshes of k-points, the list's energies can be several meV off.", "Spins are opposed in all of the Cr–Cr pairs at 2.70 Å. The spins form alternating (1 1 −1) layers, 2.5 Å apart.", "This is the lowest state found from ten collinear starts. The list's distances and energies, per Cr, are from rougher runs with fewer k-points, on the structure relaxed from parallel spins. With the two compared states relaxed and with the full k-points, this state lies 115 meV per Cr below parallel spins. The list leaves out further states, from −18.2 up."]}}